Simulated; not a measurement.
{"formula": "LiInSnCl4", "space_group": "P2_1/m", "property": "orbital make-up of the electronic states", "method": {"name": "r²SCAN+rVV10, with Löwdin's projections of the states", "program": "our DFT code", "known_error": "In our tests on 61 crystals, our DFT code and VASP agreed within 0.05 eV on a centre and 1 point on a share nine times in ten, but another choice of orbitals often changes a share by 10 to 60% of itself, and typically moves a centre by 0.1 eV, or by 0.3 for an early metal's d and 0.7 for a metal's p."}, "notes": ["Our DFT code projects the states on free atoms' orbitals, made orthogonal by Löwdin's method, and our own script averages over energy, so counts and shares are approximate.", "A shell's centre is the mean energy of the middle 80% of its filled states, over all its element's atoms, and its marks are the means around their 10% and 90% points. Its count includes its share of the bonds, so a formally empty shell has one too.", "Energies are from the valence-band top, and states are counted down to −17 eV. A shell may have gaps between its marks, so its centre is a mean and needn't be a level. Weight in a distant band can pull a mark far out, and the centre too.", "The shares of the highest filled and the lowest empty state are means over any states that are degenerate with them. Those within 0.3 eV can differ, since a flatter band nearby can outweigh that state.", "The rest of the states lies in shells that aren't named, such as most elements' outer s, or in no orbital, as between the atoms. Most metals' empty p shells aren't projected on, so their neighbours' counts and shares take in part of that weight.", "These states are calculated without spin–orbit coupling, which would split In 5p and Sn 5p.", "The remaining notes are on the crystal's structure and ground state.", "The gap of a halide in r²SCAN+rVV10 is typically 25 to 35% too narrow, by our tests."], "caution": "The crystal's structure or ground state is in some doubt; see the notes after the results.", "values": {"filled_shells": {"In 5s": {"electrons_per_atom": 1.9, "centre_eV": -1.85, "lower_mark_eV": -4.4, "upper_mark_eV": -0.1}, "In 5p": {"electrons_per_atom": 0.8, "centre_eV": null, "lower_mark_eV": null, "upper_mark_eV": -0.9}, "Sn 5s": {"electrons_per_atom": 1.8, "centre_eV": -4.95, "lower_mark_eV": -8.5, "upper_mark_eV": -1.0}, "Sn 5p": {"electrons_per_atom": 1.4, "centre_eV": null, "lower_mark_eV": null, "upper_mark_eV": -1.2}, "Cl 3p": {"electrons_per_atom": 5.5, "centre_eV": -2.71, "lower_mark_eV": -4.3, "upper_mark_eV": -1.4}}, "shares_within_0.3_eV_of_the_valence_band_top_percent": {"In 5s": 50, "Cl 3p": 39, "Sn 5s": 4, "In 5p": 4, "Sn 5p": 2, "the rest": 2}, "shares_within_0.3_eV_of_the_conduction_band_bottom_percent": {"Sn 5p": 47, "In 5p": 27, "Cl 3p": 11, "Sn 5s": 2, "In 5s": 1, "the rest": 12}, "shares_of_the_highest_filled_state_percent": {"In 5s": 48, "Cl 3p": 39, "Sn 5s": 8, "Sn 5p": 2, "In 5p": 2, "the rest": 1}, "shares_of_the_lowest_empty_state_percent": {"Sn 5p": 51, "In 5p": 27, "Cl 3p": 7, "the rest": 14}}, "structure": {"cell": {"a": 7.499, "b": 6.793, "c": 7.909, "beta": 106.57}, "sites": [["Li", "2e", 0.2279, 0.25, 0.1946], ["In", "2e", 0.784, 0.25, 0.5149], ["Sn", "2e", 0.7281, 0.25, 0.0318], ["Cl", "2e", 0.0169, 0.25, 0.9042], ["Cl", "2e", 0.1278, 0.25, 0.4407], ["Cl", "4f", 0.4367, 0.5054, 0.2028]], "relaxed_in": "r²SCAN+rVV10", "starting_structure": "a calculated one from the Alexandria database"}, "ground_state": {"method": "r²SCAN+rVV10", "program": "our DFT code", "energy_above_hull_meV_per_atom": 86, "magnetic_order": "none"}, "notes_on_the_results": {"notes": ["Part of In 5p lies far down, among the s bands, which pull its lower mark down to −14.8 eV, and can pull its centre too, which comes out at −4.69 eV, so neither is given as a value.", "Part of Sn 5p lies far down, among the s bands, which pull its lower mark down to −15.2 eV, and can pull its centre too, which comes out at −4.67 eV, so neither is given as a value.", "The remaining notes are on the crystal's structure and ground state.", "The crystal's relaxation moved far from the starting structure."]}, "run_times": {"this_property": ["Our DFT code, r²SCAN+rVV10 single point with density of states (14 atoms, 4×4×4 k-mesh, 8×8×8 k-mesh for the density of states): 50 s on 16 vCPUs (Intel Xeon)."]}}